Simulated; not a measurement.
{"formula": "KZn2Br5", "space_group": "P2_1/m", "property": "refractive index and optical absorption", "method": {"name": "r²SCAN+rVV10 by independent particles, moved to HSE06's gap, without excitons, local fields, phonons or spin–orbit coupling", "program": "dft", "known_error": "In our tests on 54 crystals with direct gaps over 1.2 eV, it missed the refractive index measured below the gap by 3% on average, while Abbe numbers were about a quarter too high, and absorption near the edge was often only half the measured."}, "notes": ["The onsets rest on HSE06's gap, which is too narrow in such halides, and leave out excitons, which lower a real edge and so take back part of that error. In our tests on five, that gap lay from 1.5 eV under the measured edge of absorption to 0.3 above it.", "The remaining notes are on the crystal's structure and ground state.", "The gap of a halide in r²SCAN+rVV10 is typically 25 to 35% too narrow, by our tests."], "caution": "The crystal's structure or ground state is in some doubt; see the notes after the results.", "values": {"refractive_index_at_long_wavelengths": 1.81, "electronic_permittivity": 3.28, "refractive_index_at_589_nm": 1.85, "refractive_index_at_589_nm_by_polarisation": {"at 62° from a": 1.82, "along b": 1.84, "at 24° from c": 1.88}, "birefringence_at_long_wavelengths": 0.056, "birefringence_at_589_nm": 0.061, "abbe_number": 31, "onset_of_direct_absorption_at_1_per_μm_eV": 4.64, "onset_above_band_gap_eV": 0.27, "onset_of_direct_absorption_at_10_per_μm_eV": 5.43, "direct_absorption_at_589_nm_per_μm": 0, "efficiency_of_an_ideal_solar_cell_0.5_μm_thick_by_direct_absorption_percent": 0.0}, "structure": {"cell": {"a": 6.827, "b": 11.485, "c": 7.824, "beta": 127.28}, "sites": [["K", "2e", 0.3201, 0.25, 0.2828], ["Zn", "4f", 0.4746, 0.5872, 0.1513], ["Br", "2e", 0.2372, 0.25, 0.6928], ["Br", "4f", 0.221, 0.5828, 0.2552], ["Br", "4f", 0.2803, 0.5899, 0.765]], "relaxed_in": "r²SCAN+rVV10", "starting_structure": "a calculated one from the Alexandria database"}, "ground_state": {"method": "r²SCAN+rVV10", "program": "dft", "energy_above_hull_meV_per_atom": 36, "magnetic_order": "none"}, "notes_on_the_results": {"notes": ["Every transition is moved up by 0.72 eV, which makes the least direct gap 4.44 eV, as in HSE06. The band gap in HSE06 is 4.37 eV, and without phonons nothing is absorbed between the two.", "The transition across r²SCAN+rVV10's least direct gap, at Γ, is weak: its Kane energy 2|p|²/m is 0.04 eV, as a mean over polarisations. The first transition at that point whose mean Kane energy is 1 eV or more lies 0.09 eV higher.", "Some polarisation reaches 1 per μm at 4.55 eV, and at 4.93 eV all of them do, a spread of 0.37 eV. The first polarisation lies nearly perpendicular to the ab plane and the last at 12° from a, 88° apart.", "Up to 11 eV, the mean ε₂, smoothed by 0.1 eV, has a peak of 5.3 at 8.8 eV.", "The remaining notes are on the crystal's structure and ground state.", "The crystal's relaxation moved far from the starting structure.", "The crystal's strongest bonds, judged by their lengths, formed layers before its relaxation, and now form a three-dimensional network."]}, "run_times": {"this_property": ["HSE06 single point with band energies (16 atoms, 12 k-points, bands at 7 k-points): 19 s on 16 vCPUs (Intel Xeon).", "r²SCAN+rVV10 single point with independent-particle optics (16 atoms, 40 k-points, 154 bands, k·p interpolation between the k-points): 2.0 min on 4 vCPUs (Intel Xeon).", "r²SCAN+rVV10 single point with independent-particle optics (16 atoms, 40 k-points, 1 k-point for the optics, 41 empty bands): 53 s on 4 vCPUs (Intel Xeon).", "Together these used 17 vCPU-minutes."]}}